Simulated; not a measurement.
{"material": "amorphous Sb₂₁Ge₁₂Se₅₀Te₁₇", "family": "selector and phase-change alloys", "design": {"base": "Se", "second": "Te", "second_percent": 17, "third": "Ge", "third_percent": 12, "fourth": "Sb", "fourth_percent": 21}, "nominal_atomic_percent": {"Ge": 12.0, "Sb": 21.0, "Se": 50.0, "Te": 17.0}, "method": "One cell of this glass, which learned potentials quenched from the melt and DFT then relaxed. One cell's values scatter about the glass's. The melts were cooled under a load, which was chosen to bring six trial glasses near their measured densities. So fast a quench leaves more disorder than a real glass has, and the composition may really crystallise or unmix. VASP then calculated the cells in r²SCAN+rVV10 at one k-point, without spin. A cell counts as relaxed if no force is over 0.15 eV/Å. A learned potential proposes how the ions follow a strain or a field, and directions in which it slides are pinned. That can leave one cell's modulus a fifth too high. The moduli are Voigt's averages, an upper bound. Neighbours are counted within 0.4 Å of the sum of their covalent radii but not across four-membered rings, and their means are over the atoms. The mean bond length averages each kind of bond's median. The formation energy is from the elements' crystals and molecules, whose runs had their own cutoff and k-meshes, with no correction. The electrons' responses are plain r²SCAN's. The spectrum is of independent electrons on a finer mesh, with the empty bands raised by HSE06's shift. Tauc's line is fitted where α is 100,000 to 400,000 per cm. The index is at 1550 nm, from that spectrum alone. The index leaves out the defects' absorption, below the Tauc gap or under 0.25 eV in r²SCAN. A nearly gapless cell's index can be a fifth from the others'.", "check_against_measurements": {"summary": "Against measurements on chalcogenide films and glasses, this method's mean error, and its root-mean-square error in a change, were: density 3% low and 4% (32 cases, and 1 with no value); Young's modulus 14% low and 20% (32 cases); index 7% high and 11% (18 cases); dielectric constant κ 4% high and 24% (8 cases, and 2 with no value); Tauc gap 22% low and 29% (27 cases). Over amorphous materials of all sorts, they were 1% high and 2% for 50 bond lengths, and 1% high and 13% for 53 coordination numbers. Between like materials the Tauc gap did no better than predicting no change. There were too few cases to judge dielectric constant κ. No formation energy or thermal conductivity was compared.", "properties": {"density": {"bar": "met", "least_change_taken_as_resolved": "10%"}, "Young's modulus": {"bar": "missed, with an error in a change of 20%, against a bar of 13% and 44% for predicting no change", "least_change_taken_as_resolved": "22%"}, "refractive index": {"bar": "missed, with an error in a change of 11%, against a bar of 3.5% and 22% for predicting no change", "least_change_taken_as_resolved": "13%"}, "mean bond length": {"bar": "missed, with an error in a change of 2.7% among films, against a bar of 2% and 22% for predicting no change", "least_change_taken_as_resolved": "4%"}, "mean coordination number": {"bar": "missed, with an error in a change of 13% (15% among films), against a bar of 10% and 69% for predicting no change", "least_change_taken_as_resolved": "17%"}}, "failed": {"Tauc gap, between like materials": "an error in a change of 29%, against a bar of 9% and 24% for predicting no change"}}, "atoms_in_the_cell": {"Ge": 12, "Sb": 20, "Se": 49, "Te": 17}, "density_g_per_cm3": 5.01, "youngs_modulus_gpa": 17.487, "mean_coordination": 2.49, "mean_bond_length_angstrom": 2.577, "formation_energy_ev_per_atom": -0.144, "bulk_modulus_gpa": 14.817, "shear_modulus_gpa": 6.709, "failures": [], "structure_from_the_learned_potential": {"cubic_cell_side_angstrom": 14.592, "positions_angstrom": {"Ge": [[7.745, 12.954, 5.285], [3.439, 0.568, 8.478], [0.533, 3.877, 3.42], [12.894, 4.342, 12.97], [0.033, 0.748, 3.323], [13.056, 9.576, 1.305], [8.101, 7.851, 0.849], [12.722, 11.525, 11.526], [12.168, 2.505, 10.252], [5.252, 8.696, 3.486], [10.667, 13.874, 11.25], [3.465, 6.174, 2.982]], "Sb": [[14.505, 1.791, 8.025], [13.72, 12.095, 4.327], [2.891, 0.668, 13.796], [10.372, 9.328, 3.377], [13.476, 9.976, 8.574], [7.002, 7.502, 8.119], [0.884, 6.632, 0.548], [2.973, 4.07, 7.93], [8.851, 10.52, 10.595], [10.202, 5.334, 7.153], [2.166, 7.908, 7.643], [7.316, 6.863, 12.063], [5.815, 12.282, 13.784], [10.803, 0.099, 4.259], [1.871, 11.534, 14.118], [2.574, 11.905, 7.115], [0.209, 8.298, 12.047], [6.932, 3.91, 0.446], [11.823, 2.957, 1.204], [6.177, 1.141, 6.56]], "Se": [[8.545, 4.324, 3.441], [6.193, 6.61, 0.28], [3.169, 2.428, 9.968], [5.635, 13.895, 4.727], [1.757, 13.543, 8.995], [11.544, 12.738, 13.186], [4.803, 10.177, 5.253], [3.03, 4.942, 1.012], [10.384, 1.615, 11.517], [13.037, 8.045, 14.077], [8.713, 14.584, 6.684], [9.274, 12.68, 3.48], [8.444, 6.876, 6.06], [12.112, 4.804, 10.769], [8.912, 7.483, 9.851], [0.484, 10.731, 1.636], [0.377, 4.318, 7.802], [2.332, 8.25, 13.497], [13.328, 2.177, 13.826], [8.634, 4.523, 12.379], [5.613, 6.379, 3.999], [0.469, 10.648, 6.117], [9.768, 7.008, 2.288], [11.16, 5.079, 14.394], [3.09, 8.489, 2.506], [0.444, 11.036, 11.818], [12.336, 13.553, 6.024], [2.015, 5.277, 4.678], [9.142, 8.226, 13.321], [2.679, 10.069, 8.966], [1.515, 2.147, 2.117], [0.484, 5.351, 12.888], [11.932, 9.411, 10.824], [3.213, 1.492, 6.33], [11.875, 2.181, 7.938], [12.693, 14.373, 2.248], [5.594, 14.256, 8.68], [4.052, 13.469, 12.271], [5.33, 3.049, 2.455], [8.474, 13.2, 10.769], [10.962, 10.704, 1.224], [1.266, 13.562, 4.223], [4.203, 12.07, 1.28], [0.811, 13.877, 14.402], [12.895, 8.549, 3.441], [14.351, 1.767, 10.679], [14.272, 7.516, 8.4], [13.563, 5.053, 2.16], [13.928, 2.401, 4.907]], "Te": [[6.057, 10.577, 9.964], [12.526, 13.193, 9.553], [10.723, 3.981, 4.679], [4.392, 0.042, 1.579], [7.366, 2.004, 3.634], [7.116, 9.944, 2.054], [5.286, 9.783, 12.491], [7.361, 1.058, 14.067], [11.253, 9.247, 7.022], [3.264, 6.402, 9.768], [6.964, 2.808, 11.483], [9.844, 0.636, 0.439], [4.872, 3.734, 13.089], [8.5, 3.384, 8.249], [6.165, 4.874, 8.853], [7.171, 10.613, 6.424], [9.715, 11.313, 7.975]]}}, "structure_relaxed_by_dft": {"cubic_cell_side_angstrom": 14.577, "positions_angstrom": {"Ge": [[7.764, 13.03, 5.255], [3.491, 0.646, 8.396], [0.487, 3.817, 3.433], [12.856, 4.271, 13.022], [0.12, 0.664, 3.265], [13.017, 9.565, 1.266], [8.107, 7.825, 0.866], [12.735, 11.444, 11.528], [12.179, 2.488, 10.255], [5.196, 8.719, 3.555], [10.704, 13.884, 11.23], [3.385, 6.178, 3.11]], "Sb": [[14.44, 1.702, 7.987], [13.772, 12.013, 4.284], [2.917, 0.667, 13.633], [10.373, 9.375, 3.409], [13.511, 9.945, 8.555], [6.821, 7.534, 8.075], [0.846, 6.623, 0.66], [2.886, 4.039, 7.753], [8.804, 10.609, 10.57], [10.034, 5.316, 7.38], [2.301, 7.924, 7.632], [7.197, 6.864, 11.986], [5.823, 12.143, 13.649], [10.951, 0.148, 4.206], [1.913, 11.505, 14.039], [2.611, 11.936, 7.053], [0.227, 8.159, 12.047], [6.907, 3.971, 0.458], [11.731, 2.843, 1.257], [6.4, 1.344, 6.537]], "Se": [[8.821, 4.355, 3.349], [6.151, 6.602, 0.402], [3.156, 2.477, 9.883], [5.706, 14.031, 4.684], [1.818, 13.593, 8.939], [11.519, 12.672, 13.159], [4.804, 10.324, 5.205], [2.986, 4.922, 1.145], [10.404, 1.633, 11.555], [13.009, 7.96, 14.088], [8.769, 0.076, 6.681], [9.329, 12.752, 3.476], [8.328, 6.763, 6.103], [12.178, 4.797, 10.794], [8.74, 7.585, 9.834], [0.432, 10.776, 1.549], [0.287, 4.24, 7.765], [2.314, 8.15, 13.583], [13.29, 2.096, 13.884], [8.513, 4.524, 12.293], [5.534, 6.398, 4.125], [0.545, 10.602, 6.088], [9.917, 7.091, 2.209], [11.049, 4.923, 14.394], [2.977, 8.497, 2.689], [0.486, 10.914, 11.767], [12.43, 13.555, 5.981], [1.875, 5.28, 4.751], [9.061, 8.18, 13.284], [2.719, 10.123, 8.916], [1.568, 2.146, 2.112], [0.475, 5.272, 13.016], [11.984, 9.322, 10.774], [3.124, 1.636, 6.283], [11.81, 2.126, 7.952], [12.751, 14.274, 2.189], [5.66, 14.361, 8.591], [4.049, 13.4, 12.168], [5.407, 3.096, 2.54], [8.496, 13.272, 10.723], [10.963, 10.754, 1.239], [1.368, 13.454, 4.128], [4.28, 12.135, 1.217], [0.861, 13.85, 14.345], [12.921, 8.578, 3.432], [14.347, 1.696, 10.652], [14.381, 7.519, 8.422], [13.441, 4.947, 2.199], [13.921, 2.258, 4.872]], "Te": [[6.045, 10.657, 9.86], [12.562, 13.108, 9.549], [10.745, 4.0, 4.955], [4.486, 0.12, 1.46], [7.527, 2.078, 3.596], [7.091, 9.899, 2.098], [5.105, 9.715, 12.305], [7.22, 0.982, 14.015], [11.274, 9.208, 6.995], [3.238, 6.435, 9.824], [6.804, 2.771, 11.503], [9.701, 0.433, 0.296], [4.781, 3.789, 13.164], [8.293, 3.351, 8.426], [5.962, 4.964, 9.004], [7.231, 10.681, 6.397], [9.753, 11.312, 7.917]]}}, "run_times": ["melt and quench on a learned NEP in LAMMPS, and an anneal on PET-MAD-S 1.6, 6 runs (98 to 102 atoms): 1,063 to 1,152 s each on 4 vCPUs (AMD EPYC).", "r²SCAN+rVV10 relaxation in VASP, 6 runs (98 to 102 atoms): 468 to 2,117 s each on 16 vCPUs (AMD EPYC, Intel Xeon).", "r²SCAN response to a field in VASP, 3 runs (98 to 102 atoms): 1,544 to 5,396 s each on 16 vCPUs (AMD EPYC, Intel Xeon).", "r²SCAN+rVV10 force constants in VASP, 2 runs (98 to 102 atoms): 711 to 735 s each on 16 vCPUs (AMD EPYC, Intel Xeon).", "r²SCAN+rVV10 elastic constants in VASP, 5 runs (98 to 102 atoms): 819 to 1,299 s each on 16 vCPUs (AMD EPYC).", "HSE06 levels in VASP, 4 runs (98 to 102 atoms): 204 to 354 s each on 16 vCPUs (AMD EPYC).", "r²SCAN optical spectrum in VASP, 4 runs (98 to 102 atoms): 540 to 865 s each on 16 vCPUs (AMD EPYC, Intel Xeon).", "r²SCAN response to a field in VASP, with no result: 76 s on 16 vCPUs (Intel Xeon).", "r²SCAN+rVV10 force constants in VASP, with no result: 280 s on 16 vCPUs (AMD EPYC).", "r²SCAN+rVV10 elastic constants in VASP, with no result: 236 s on 16 vCPUs (Intel Xeon)."]}